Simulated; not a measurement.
{"formula": "Ru2FeGa", "space_group": "P4/mmm", "property": "relaxed structure and formation energy", "method": {"name": "r²SCAN", "program": "dft", "known_error": "On magnetic metals in our tests, it missed measured formation enthalpies by 0.08 eV per atom and volumes by 2% on average. Its competing phases and elements may have used any of our builds. Put on one zero, their energies agreed within 0.13 meV per atom in nine of ten, but about one magnetic run in fifty ended in another state."}, "notes": ["A learned potential took the relaxation's first steps, and DFT finished it. No distortion of lower symmetry was looked for, except any that an order of spins or orbitals brings, so the crystal may be unstable against one.", "The hull is built from a list of measured and predicted phases of these elements, in the same method. Most of those were relaxed by a learned potential and then loosely by DFT, which in a few left the potential's cell as it was.", "In our tests the cohesive energies of 22 transition metals missed by 0.4 eV per atom on average, and a compound carries its elements' errors in proportion.", "The states at the Fermi level are averaged over about 0.1 eV.", "The formation energy is relative to hcp Ru, ferromagnetic bcc Fe and α-Ga.", "r²SCAN puts the magnetic metals Cr, Fe and Co too low in energy beside many of their compounds, so one that has been made can seem unstable, most of all where that element is among its competing phases. In our tests, the formation energies of CoSb, Co₂P, Zr₂Co, HfCo₂, FeGe, FeSi and Cr₃Si lay about 0.1 to 0.2 eV per atom above measured ones, but those of Pt's alloys with Cr or Fe (CrPt₃, FePt, FePt₃ and Fe₃Pt) lay about as far below.", "r²SCAN can give a metal moments that are too large, or that the real one lacks, and can choose the wrong order."], "caution": "Some of these results are doubtful; see the notes after them.", "structure": {"cell": {"a": 2.994, "c": 5.91}, "sites": [["Ru", "2g", 0, 0, 0.2488], ["Fe", "1c", 0.5, 0.5, 0], ["Ga", "1d", 0.5, 0.5, 0.5]], "relaxed_in": "r²SCAN", "before_relaxation": {"source": "a calculated one from the Alexandria database", "space_group": "P4/mmm", "cell": {"a": 3.01, "c": 5.966}, "sites": [["Ru", "2g", 0, 0, 0.2448], ["Fe", "1c", 0.5, 0.5, 0], ["Ga", "1d", 0.5, 0.5, 0.5]]}}, "values": {"formation_energy_eV_per_atom": -0.176, "energy_above_hull_meV_per_atom": 50, "cohesive_energy_eV_per_atom": 5.2, "band_gap_eV": 0.0, "states_at_fermi_level_per_eV_per_atom": 0.8, "unenhanced_sommerfeld_coefficient_mJ_per_K2_per_mol_of_atoms": 1.88, "density_g_per_cm3": 10.27, "volume_Å3_per_atom": 13.25, "magnetic_order": "antiferromagnetic", "kind_of_order_is_decided_in_this_method": true, "net_moment_μB_per_formula_unit": 0.0, "dimensions_of_bonding": 3, "is_polar": false, "nearest_neighbours_Å": {"Ru–Fe": 2.58, "Ru–Ga": 2.59}, "neighbours": {"Ru": "4 Fe at 2.58 Å, 4 Ga at 2.59 Å and 6 Ru (1 at 2.94, 1 at 2.97 and 4 at 2.99 Å)", "Fe": "8 Ru at 2.58 Å, 2 Ga at 2.96 Å and 4 Fe at 2.99 Å", "Ga": "8 Ru at 2.59 Å, 2 Fe at 2.96 Å and 4 Ga at 2.99 Å"}, "lowest_mixture_of_other_formulas": [{"formula": "FeRu4Ga3", "space_group": "I4/mmm", "share_of_atoms": 0.667, "formation_energy_eV_per_atom": -0.28, "structure_is_by_analogy": true}, {"formula": "Fe", "share_of_atoms": 0.167}, {"formula": "Ru", "share_of_atoms": 0.167}], "energy_above_that_mixture_meV_per_atom": 11}, "notes_on_the_results": {"notes": ["The crystal lies 50 meV per atom above another structure of this formula, one from the Materials Project in space group Fm-3m. That structure has a formation energy of −0.226 eV per atom and 13.2 Å³ per atom, and is listed with 4 atoms in its primitive cell. On its own mesh of k-points, that structure's gap is zero in r²SCAN.", "A non-collinear magnetic order, of which none was calculated, is likely to be lower."]}, "run_times": {"relaxation_and_ground_state": ["The learned potential PET-OMat, first guess at the structure, which DFT may not use (4 atoms): 8 s on 4 vCPUs (AMD EPYC).", "r²SCAN single point, 11 runs: from 7 s (4 atoms, 192 k-points, spin-polarised) to 25 s (8 atoms, 400 k-points, spin-polarised, light settings) on 4 vCPUs (Intel Xeon), summing to 2.4 min.", "r²SCAN single point (16 atoms, 256 k-points, spin-polarised, light settings): 13 s on 16 vCPUs (Intel Xeon).", "r²SCAN relaxation (4 atoms, 810 k-points, spin-polarised, 4 steps): 18 s on 4 vCPUs (Intel Xeon).", "r²SCAN relaxation, 4 runs (spin-polarised): from 16 s (8 atoms, 350 k-points, 6 steps) to 24 s (4 atoms, 3,872 k-points, 4 steps) on 16 vCPUs (Intel Xeon), summing to 77 s.", "r²SCAN single point with band energies (8 atoms, 864 k-points, bands at 207 k-points, spin-polarised): 19 s on 16 vCPUs (Intel Xeon).", "Together these used 40 vCPU-minutes."]}}